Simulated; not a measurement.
{"series": "Ions by the loss of X from TeBrX, in the gas", "what_changes": "the ligand X", "about": "These values are gathered from the members' own records, and the series may have further members that aren't given here. A pair of members is compared in the methods that have both. The methods disagree on it if two put it in opposite orders, each by more than any stated margin, and it's otherwise too close to tell if one is within that margin. Signs are counted likewise. A percentage is null where the mean size is within the margin. Agreement between methods doesn't show that they're right.", "quantities": [{"quantity": "the threshold at 0 K of dissociative attachment, with the electron on what is lost, in eV", "methods_and_checks": ["A threshold is the least energy that an electron has to bring for the parts at rest, with no barrier or resonance calculated, and a negative one means that the step gives out energy. Single points in PySCF, in a triple-zeta basis with diffuse functions (quadruple zeta for CCSD(T)), on ωB97X-D3(BJ) structures, with a shared spin–orbit shift and, unless the value is vertical, zero-point energy. A member may never have been made. Each ion has the lowest form that any start reached. Other isomers weren't searched for, and may lie lower. Thresholds of attachment aren't checked against measurements."], "members": [{"member": "e⁻ + TeHBr → TeBr + H⁻ (X = H)", "ωB97M-V": 1.76, "PBE0-D3(BJ)": 1.89, "r²SCAN-D4": 1.81, "B2GP-PLYP-D3(BJ)": 1.94, "CCSD(T)": 1.83}, {"member": "e⁻ + TeMeBr → TeBr + CH3⁻ (X = Me)", "ωB97M-V": 2.12, "PBE0-D3(BJ)": 2.25, "r²SCAN-D4": 2.12, "B2GP-PLYP-D3(BJ)": 2.18, "CCSD(T)": 2.12}, {"member": "e⁻ + TeBr2 → TeBr + Br⁻ (X = Br)", "ωB97M-V": -1.3, "PBE0-D3(BJ)": -1.17, "r²SCAN-D4": -1.23, "B2GP-PLYP-D3(BJ)": -1.22, "CCSD(T)": -1.27}, {"member": "e⁻ + TeBr(NH2) → TeBr + NH2⁻ (X = NH2, amido)", "ωB97M-V": 1.6, "PBE0-D3(BJ)": 1.72, "r²SCAN-D4": 1.64, "B2GP-PLYP-D3(BJ)": 1.61, "CCSD(T)": 1.57}], "agreement": {"margin": 0.05, "all methods": {"on_each_member's_sign": {"agree": 4, "disagree": 0}, "on_each_pair's_order": {"agree": 6, "disagree": 0}}, "PBE0-D3(BJ) against ωB97M-V": {"on_each_member's_sign": {"agree": 4, "disagree": 0}, "on_each_pair's_order": {"agree": 6, "disagree": 0}, "mean_difference": 0.127, "mean_absolute_difference_as_percent_of_the_mean_size": 7.5, "mean_absolute_difference_in_changes_between_members_as_percent_of_their_mean_size": 0.3}, "r²SCAN-D4 against ωB97M-V": {"on_each_member's_sign": {"agree": 4, "disagree": 0}, "on_each_pair's_order": {"agree": 6, "disagree": 0}, "mean_difference": 0.04, "mean_absolute_difference_as_percent_of_the_mean_size": 2.4, "mean_absolute_difference_in_changes_between_members_as_percent_of_their_mean_size": 2.1}, "B2GP-PLYP-D3(BJ) against ωB97M-V": {"on_each_member's_sign": {"agree": 4, "disagree": 0}, "on_each_pair's_order": {"agree": 6, "disagree": 0}, "mean_difference": 0.0825, "mean_absolute_difference_as_percent_of_the_mean_size": 4.9, "mean_absolute_difference_in_changes_between_members_as_percent_of_their_mean_size": 5.1}, "CCSD(T) against ωB97M-V": {"on_each_member's_sign": {"agree": 4, "disagree": 0}, "on_each_pair's_order": {"agree": 6, "disagree": 0}, "mean_difference": 0.0175, "mean_absolute_difference_as_percent_of_the_mean_size": 1.9, "mean_absolute_difference_in_changes_between_members_as_percent_of_their_mean_size": 3.2}}}, {"quantity": "the threshold at 0 K of dissociative ionisation, in eV", "methods_and_checks": ["A threshold is the least energy that an electron has to bring for the parts at rest, with no barrier or resonance calculated, and a negative one means that the step gives out energy. Single points in PySCF, in a triple-zeta basis with diffuse functions (quadruple zeta for CCSD(T)), on ωB97X-D3(BJ) structures, with a shared spin–orbit shift and, unless the value is vertical, zero-point energy. A member may never have been made. Each ion has the lowest form that any start reached. Other isomers weren't searched for, and may lie lower. The check that follows covers only the members that are marked as within it. On 16 measured thresholds of dissociative ionisation (of halomethanes, three hydrides and three carbonyls), ωB97M-V is off by a mean of 0.25 eV (2.1%), which passes the limit of 3% that was set beforehand, as do its trends."], "members": [{"member": "e⁻ + TeHBr → TeBr⁺ + H + 2 e⁻ (X = H)", "ωB97M-V": 11.24, "PBE0-D3(BJ)": 11.12, "r²SCAN-D4": 11.08, "B2GP-PLYP-D3(BJ)": 11.08, "CCSD(T)": 11.23}, {"member": "e⁻ + TeMeBr → TeBr⁺ + CH3 + 2 e⁻ (X = Me)", "ωB97M-V": 10.9, "PBE0-D3(BJ)": 10.82, "r²SCAN-D4": 10.59, "B2GP-PLYP-D3(BJ)": 10.76, "CCSD(T)": 10.85}, {"member": "e⁻ + TeBr2 → TeBr⁺ + Br + 2 e⁻ (X = Br)", "ωB97M-V": 10.65, "PBE0-D3(BJ)": 10.74, "r²SCAN-D4": 10.69, "B2GP-PLYP-D3(BJ)": 10.64, "CCSD(T)": 10.67}, {"member": "e⁻ + TeBr(NH2) → TeBr⁺ + NH2 + 2 e⁻ (X = NH2, amido)", "ωB97M-V": 10.99, "PBE0-D3(BJ)": 10.91, "r²SCAN-D4": 10.76, "B2GP-PLYP-D3(BJ)": 10.88, "CCSD(T)": 10.97}], "agreement": {"margin": 0.05, "all methods": {"on_each_member's_sign": {"agree": 4, "disagree": 0}, "on_each_pair's_order": {"agree": 5, "disagree": 1}}, "PBE0-D3(BJ) against ωB97M-V": {"on_each_member's_sign": {"agree": 4, "disagree": 0}, "on_each_pair's_order": {"agree": 6, "disagree": 0}, "mean_difference": -0.0475, "mean_absolute_difference_as_percent_of_the_mean_size": 0.8, "mean_absolute_difference_in_changes_between_members_as_percent_of_their_mean_size": 33.9}, "r²SCAN-D4 against ωB97M-V": {"on_each_member's_sign": {"agree": 4, "disagree": 0}, "on_each_pair's_order": {"agree": 5, "disagree": 1}, "mean_difference": -0.165, "mean_absolute_difference_as_percent_of_the_mean_size": 1.7, "mean_absolute_difference_in_changes_between_members_as_percent_of_their_mean_size": 60.2}, "B2GP-PLYP-D3(BJ) against ωB97M-V": {"on_each_member's_sign": {"agree": 4, "disagree": 0}, "on_each_pair's_order": {"agree": 6, "disagree": 0}, "mean_difference": -0.105, "mean_absolute_difference_as_percent_of_the_mean_size": 1.0, "mean_absolute_difference_in_changes_between_members_as_percent_of_their_mean_size": 25.8}, "CCSD(T) against ωB97M-V": {"on_each_member's_sign": {"agree": 4, "disagree": 0}, "on_each_pair's_order": {"agree": 6, "disagree": 0}, "mean_difference": -0.015, "mean_absolute_difference_as_percent_of_the_mean_size": 0.2, "mean_absolute_difference_in_changes_between_members_as_percent_of_their_mean_size": 11.8}}}, {"quantity": "the threshold at 0 K of dissociative attachment, with the electron on what remains, in eV", "methods_and_checks": ["A threshold is the least energy that an electron has to bring for the parts at rest, with no barrier or resonance calculated, and a negative one means that the step gives out energy. Single points in PySCF, in a triple-zeta basis with diffuse functions (quadruple zeta for CCSD(T)), on ωB97X-D3(BJ) structures, with a shared spin–orbit shift and, unless the value is vertical, zero-point energy. A member may never have been made. Each ion has the lowest form that any start reached. Other isomers weren't searched for, and may lie lower. Thresholds of attachment aren't checked against measurements."], "members": [{"member": "e⁻ + TeHBr → TeBr⁻ + H (X = H)", "ωB97M-V": 0.2, "PBE0-D3(BJ)": 0.2, "r²SCAN-D4": 0.23, "B2GP-PLYP-D3(BJ)": 0.17, "CCSD(T)": 0.2}, {"member": "e⁻ + TeMeBr → TeBr⁻ + CH3 (X = Me)", "ωB97M-V": -0.15, "PBE0-D3(BJ)": -0.1, "r²SCAN-D4": -0.26, "B2GP-PLYP-D3(BJ)": -0.15, "CCSD(T)": -0.18}, {"member": "e⁻ + TeBr2 → TeBr⁻ + Br (X = Br)", "ωB97M-V": -0.39, "PBE0-D3(BJ)": -0.18, "r²SCAN-D4": -0.16, "B2GP-PLYP-D3(BJ)": -0.27, "CCSD(T)": -0.36}, {"member": "e⁻ + TeBr(NH2) → TeBr⁻ + NH2 (X = NH2, amido)", "ωB97M-V": -0.05, "PBE0-D3(BJ)": -0.01, "r²SCAN-D4": -0.08, "B2GP-PLYP-D3(BJ)": -0.03, "CCSD(T)": -0.06}], "agreement": {"margin": 0.05, "all methods": {"on_each_member's_sign": {"agree": 3, "disagree": 0, "too_close_to_tell": 1}, "on_each_pair's_order": {"agree": 5, "disagree": 1}}, "PBE0-D3(BJ) against ωB97M-V": {"on_each_member's_sign": {"agree": 3, "disagree": 0, "too_close_to_tell": 1}, "on_each_pair's_order": {"agree": 6, "disagree": 0}, "mean_difference": 0.075, "mean_absolute_difference_as_percent_of_the_mean_size": 38.0, "mean_absolute_difference_in_changes_between_members_as_percent_of_their_mean_size": 34.2}, "r²SCAN-D4 against ωB97M-V": {"on_each_member's_sign": {"agree": 3, "disagree": 0, "too_close_to_tell": 1}, "on_each_pair's_order": {"agree": 5, "disagree": 1}, "mean_difference": 0.03, "mean_absolute_difference_as_percent_of_the_mean_size": 50.6, "mean_absolute_difference_in_changes_between_members_as_percent_of_their_mean_size": 57.8}, "B2GP-PLYP-D3(BJ) against ωB97M-V": {"on_each_member's_sign": {"agree": 3, "disagree": 0, "too_close_to_tell": 1}, "on_each_pair's_order": {"agree": 6, "disagree": 0}, "mean_difference": 0.0275, "mean_absolute_difference_as_percent_of_the_mean_size": 21.5, "mean_absolute_difference_in_changes_between_members_as_percent_of_their_mean_size": 25.1}, "CCSD(T) against ωB97M-V": {"on_each_member's_sign": {"agree": 3, "disagree": 0, "too_close_to_tell": 1}, "on_each_pair's_order": {"agree": 6, "disagree": 0}, "mean_difference": -0.0025, "mean_absolute_difference_as_percent_of_the_mean_size": 8.9, "mean_absolute_difference_in_changes_between_members_as_percent_of_their_mean_size": 10.2}}}]}